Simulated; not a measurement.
{"formula": "Ca2MnIr3", "space_group": "R-3m", "property": "electric field gradients and quadrupole couplings", "method": {"name": "r²SCAN", "program": "dft", "known_error": "These runs use the DFT code's usual PAW data, as the ground state did."}, "notes": ["The gradients are for atoms at rest. Vzz is the tensor's principal value of largest size. A coupling is the size of eQVzz/h, for the isotope's tabulated quadrupole moment Q (Stone, IAEA, INDC(NDS)-0833, 2021).", "Spin–orbit coupling is left out, which can move the gradients at and beside Ir. In our tests it moved some heavy elements' by next to nothing, and Bi's in Bi₂Se₃ by over half.", "The gradients are those of the magnetic state, whose order, uneven filling of the orbitals or slight distortion can give a site a gradient or an asymmetry that the structure's symmetry forbids. Where it makes a site's atoms differ, the largest is given. An NQR line leaves out the hyperfine field of that order, which would split it.", "The remaining notes are on the crystal's structure and ground state.", "r²SCAN can give a metal moments that are too large, or that the real one lacks, and can choose the wrong order."], "caution": "Some of these results are doubtful; see the notes after them.", "values": {"sites": {"Ca": {"Vzz_1e21_V_per_m2": -0.54, "asymmetry": 0.12, "isotope": "43Ca", "quadrupole_coupling_size_MHz": 0.528, "highest_NQR_line_MHz": 0.113}, "Mn": {"Vzz_1e21_V_per_m2": -8.15, "asymmetry": 0.13, "isotope": "55Mn", "quadrupole_coupling_size_MHz": 65.0, "highest_NQR_line_MHz": 19.4}, "Ir": {"Vzz_1e21_V_per_m2": -24.3, "asymmetry": 0.47, "isotope": "191Ir", "quadrupole_coupling_size_MHz": 480, "highest_NQR_line_MHz": 249}}}, "structure": {"cell": {"a": 5.446, "c": 12.493}, "sites": [["Ca", "6c", 0, 0, 0.3769], ["Mn", "3a", 0, 0, 0], ["Ir", "9d", 0.5, 0, 0.5]], "relaxed_in": "r²SCAN", "starting_structure": "a calculated one from the Alexandria database"}, "ground_state": {"method": "r²SCAN", "program": "dft", "energy_above_hull_meV_per_atom": 0, "magnetic_order": "antiferromagnetic"}, "notes_on_the_results": {"notes": ["By Löwdin's projections in the DFT code, Ir's d orbitals hold 8.13 electrons, and dxy + dx²−y² − (dxz + dyz)/2 − dz² is +0.30, with z along the axis of Vzz. These counts move charge from anions to cations, so they compare only between sites with like neighbours, and to about 0.03 electron. A positive imbalance makes Vzz more positive, but uneven p orbitals, which aren't counted, often outweigh it.", "The gradient at Ir is less sure than the known error says.", "At Ca and Mn, a coarser mesh of k-points may change the gradient by up to a quarter, or by 0.04 × 10²¹ V/m² where it is small.", "The remaining notes are on the crystal's structure and ground state.", "In its magnetic order, a distortion strains the crystal by up to 0.3%, which is averaged out in the structure that is given."]}, "run_times": {"this_property": ["r²SCAN single point with electric field gradients (12 atoms, 864 k-points, spin-polarised): 56 s on 16 vCPUs (Intel Xeon).", "r²SCAN single point with electric field gradients on a coarser k-mesh as a check (12 atoms, 420 k-points, spin-polarised): 29 s on 16 vCPUs (Intel Xeon).", "r²SCAN single point (12 atoms, 512 k-points, spin-polarised): 48 s on 16 vCPUs (AMD EPYC).", "Together these used 35 vCPU-minutes."]}}